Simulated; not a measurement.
{"series": "the step X–H → bare X + H on a nearby anion (X is the site's own atom), at the dangling bonds in a stack of SiO₂ on relaxed Si₀.₂₅Ge₀.₇₅(001)", "what_changes": "the site", "about": "These values are gathered from the members' own records, and the series may have further members that aren't given here. A pair of members is compared in the methods that have both. The methods disagree on it if two put it in opposite orders, each by more than any stated margin, and it's otherwise too close to tell if one is within that margin. Signs are counted likewise. A percentage is null where the mean size is within the margin. Agreement between methods doesn't show that they're right.", "quantities": [{"quantity": "the barrier from the start, in eV", "methods_and_checks": ["Plane-wave PAW DFT, with waves that fade out about a cutoff of 510 eV and end at 561, the one k-point (¼, ¼, ¼) and 0.01 eV of Gaussian smearing. A learned potential proposed each route, and r²SCAN and HSE06 each relaxed its ends and its elastic band, unless a member's note says otherwise. The other hybrids are single points on HSE06's path, and the other functionals on r²SCAN's. Each member has its own lowest route, so the partner atoms can differ, as well as what the series changes. A route has a start and an end. Each is this route's own local minimum, with the reactants or the products side by side, and their lowest form can lie well under it. Against 10 measured activation energies of H₂'s reaction with dangling bonds and of the H's loss, with zero-point terms, HSE06 was 0.35 eV off on average (16% of their size). That missed our marks, but beat predicting no change between like cases. The others' mean misses were: HISS 0.36 eV (17%), r²SCAN 0.39 eV (18%). At the Si and Ge of a channel, its barriers counted from H₂ in the gas were on average 0.33 eV too low (21%), and its energies to free an H atom 0.48 eV too high (18%). Some of the measured barriers count from H₂ dissolved in the oxide, which could move that first error by 0.1 eV (6%) either way. Those are all in Si, SiGe, SiC or SiO₂, and no other material's, passivant's or step's energy was checked. On SiO₂ on relaxed Si₀.₂₅Ge₀.₇₅(001): The alloy's order has two planes of pure Ge and two of half Ge in turn, which a trend with depth will follow."], "members": [{"member": "a dangling bond on Ge, backed by two Ge and one Si, at H112, 0.5 Å into the Si₀.₂₅Ge₀.₇₅ from interface 2, relaxed Si₀.₂₅Ge₀.₇₅(001) under SiO₂", "HSE06": 2.69, "HISS": 3.05, "r²SCAN": 2.67, "RPBE": 2.25}, {"member": "a dangling bond on Ge, backed by two Si and one Ge, at H106, 0.9 Å into the Si₀.₂₅Ge₀.₇₅ from interface 1, relaxed Si₀.₂₅Ge₀.₇₅(001) under SiO₂", "HSE06": 2.11, "HISS": 2.39, "r²SCAN": 2.08, "RPBE": 1.84}], "agreement": {"margin": 0.05, "all methods": {"on_each_member's_sign": {"agree": 2, "disagree": 0}, "on_each_pair's_order": {"agree": 1, "disagree": 0}}, "HISS against HSE06": {"on_each_member's_sign": {"agree": 2, "disagree": 0}, "on_each_pair's_order": {"agree": 1, "disagree": 0}, "mean_difference": 0.32, "mean_absolute_difference_as_percent_of_the_mean_size": 13.3, "mean_absolute_difference_in_changes_between_members_as_percent_of_their_mean_size": 13.8}, "r²SCAN against HSE06": {"on_each_member's_sign": {"agree": 2, "disagree": 0}, "on_each_pair's_order": {"agree": 1, "disagree": 0}, "mean_difference": -0.025, "mean_absolute_difference_as_percent_of_the_mean_size": 1.0, "mean_absolute_difference_in_changes_between_members_as_percent_of_their_mean_size": 1.7}, "RPBE against HSE06": {"on_each_member's_sign": {"agree": 2, "disagree": 0}, "on_each_pair's_order": {"agree": 1, "disagree": 0}, "mean_difference": -0.355, "mean_absolute_difference_as_percent_of_the_mean_size": 14.8, "mean_absolute_difference_in_changes_between_members_as_percent_of_their_mean_size": 29.3}}}, {"quantity": "the reverse barrier, in eV", "methods_and_checks": ["Plane-wave PAW DFT, with waves that fade out about a cutoff of 510 eV and end at 561, the one k-point (¼, ¼, ¼) and 0.01 eV of Gaussian smearing. A learned potential proposed each route, and r²SCAN and HSE06 each relaxed its ends and its elastic band, unless a member's note says otherwise. The other hybrids are single points on HSE06's path, and the other functionals on r²SCAN's. Each member has its own lowest route, so the partner atoms can differ, as well as what the series changes. A route has a start and an end. Each is this route's own local minimum, with the reactants or the products side by side, and their lowest form can lie well under it. Against 10 measured activation energies of H₂'s reaction with dangling bonds and of the H's loss, with zero-point terms, HSE06 was 0.35 eV off on average (16% of their size). That missed our marks, but beat predicting no change between like cases. The others' mean misses were: HISS 0.36 eV (17%), r²SCAN 0.39 eV (18%). At the Si and Ge of a channel, its barriers counted from H₂ in the gas were on average 0.33 eV too low (21%), and its energies to free an H atom 0.48 eV too high (18%). Some of the measured barriers count from H₂ dissolved in the oxide, which could move that first error by 0.1 eV (6%) either way. Those are all in Si, SiGe, SiC or SiO₂, and no other material's, passivant's or step's energy was checked. On SiO₂ on relaxed Si₀.₂₅Ge₀.₇₅(001): The alloy's order has two planes of pure Ge and two of half Ge in turn, which a trend with depth will follow."], "members": [{"member": "a dangling bond on Ge, backed by two Ge and one Si, at H112, 0.5 Å into the Si₀.₂₅Ge₀.₇₅ from interface 2, relaxed Si₀.₂₅Ge₀.₇₅(001) under SiO₂", "HSE06": 0.93, "HISS": 1.15, "r²SCAN": 0.76, "RPBE": 0.47}, {"member": "a dangling bond on Ge, backed by two Si and one Ge, at H106, 0.9 Å into the Si₀.₂₅Ge₀.₇₅ from interface 1, relaxed Si₀.₂₅Ge₀.₇₅(001) under SiO₂", "HSE06": 0.22, "HISS": 0.28, "r²SCAN": 0.15, "RPBE": 0.15}], "agreement": {"margin": 0.05, "all methods": {"on_each_member's_sign": {"agree": 2, "disagree": 0}, "on_each_pair's_order": {"agree": 1, "disagree": 0}}, "HISS against HSE06": {"on_each_member's_sign": {"agree": 2, "disagree": 0}, "on_each_pair's_order": {"agree": 1, "disagree": 0}, "mean_difference": 0.14, "mean_absolute_difference_as_percent_of_the_mean_size": 24.3, "mean_absolute_difference_in_changes_between_members_as_percent_of_their_mean_size": 22.5}, "r²SCAN against HSE06": {"on_each_member's_sign": {"agree": 2, "disagree": 0}, "on_each_pair's_order": {"agree": 1, "disagree": 0}, "mean_difference": -0.12, "mean_absolute_difference_as_percent_of_the_mean_size": 20.9, "mean_absolute_difference_in_changes_between_members_as_percent_of_their_mean_size": 14.1}, "RPBE against HSE06": {"on_each_member's_sign": {"agree": 2, "disagree": 0}, "on_each_pair's_order": {"agree": 1, "disagree": 0}, "mean_difference": -0.265, "mean_absolute_difference_as_percent_of_the_mean_size": 46.1, "mean_absolute_difference_in_changes_between_members_as_percent_of_their_mean_size": 54.9}}}, {"quantity": "the reaction energy, in eV", "methods_and_checks": ["Plane-wave PAW DFT, with waves that fade out about a cutoff of 510 eV and end at 561, the one k-point (¼, ¼, ¼) and 0.01 eV of Gaussian smearing. A learned potential proposed each route, and r²SCAN and HSE06 each relaxed its ends and its elastic band, unless a member's note says otherwise. The other hybrids are single points on HSE06's path, and the other functionals on r²SCAN's. Each member has its own lowest route, so the partner atoms can differ, as well as what the series changes. A route has a start and an end. Each is this route's own local minimum, with the reactants or the products side by side, and their lowest form can lie well under it. Against 10 measured activation energies of H₂'s reaction with dangling bonds and of the H's loss, with zero-point terms, HSE06 was 0.35 eV off on average (16% of their size). That missed our marks, but beat predicting no change between like cases. The others' mean misses were: HISS 0.36 eV (17%), r²SCAN 0.39 eV (18%). At the Si and Ge of a channel, its barriers counted from H₂ in the gas were on average 0.33 eV too low (21%), and its energies to free an H atom 0.48 eV too high (18%). Some of the measured barriers count from H₂ dissolved in the oxide, which could move that first error by 0.1 eV (6%) either way. Those are all in Si, SiGe, SiC or SiO₂, and no other material's, passivant's or step's energy was checked. On SiO₂ on relaxed Si₀.₂₅Ge₀.₇₅(001): The alloy's order has two planes of pure Ge and two of half Ge in turn, which a trend with depth will follow."], "members": [{"member": "a dangling bond on Ge, backed by two Ge and one Si, at H112, 0.5 Å into the Si₀.₂₅Ge₀.₇₅ from interface 2, relaxed Si₀.₂₅Ge₀.₇₅(001) under SiO₂", "HSE06": 1.77, "HISS": 1.9, "r²SCAN": 1.91, "RPBE": 1.78}, {"member": "a dangling bond on Ge, backed by two Si and one Ge, at H106, 0.9 Å into the Si₀.₂₅Ge₀.₇₅ from interface 1, relaxed Si₀.₂₅Ge₀.₇₅(001) under SiO₂", "HSE06": 1.89, "HISS": 2.11, "r²SCAN": 1.94, "RPBE": 1.68}], "agreement": {"margin": 0.05, "all methods": {"on_each_member's_sign": {"agree": 2, "disagree": 0}, "on_each_pair's_order": {"agree": 0, "disagree": 1}}, "HISS against HSE06": {"on_each_member's_sign": {"agree": 2, "disagree": 0}, "on_each_pair's_order": {"agree": 1, "disagree": 0}, "mean_difference": 0.175, "mean_absolute_difference_as_percent_of_the_mean_size": 9.6, "mean_absolute_difference_in_changes_between_members_as_percent_of_their_mean_size": 75.0}, "r²SCAN against HSE06": {"on_each_member's_sign": {"agree": 2, "disagree": 0}, "on_each_pair's_order": {"agree": 0, "disagree": 0, "too_close_to_tell": 1}, "mean_difference": 0.095, "mean_absolute_difference_as_percent_of_the_mean_size": 5.2, "mean_absolute_difference_in_changes_between_members_as_percent_of_their_mean_size": 75.0}, "RPBE against HSE06": {"on_each_member's_sign": {"agree": 2, "disagree": 0}, "on_each_pair's_order": {"agree": 0, "disagree": 1}, "mean_difference": -0.1, "mean_absolute_difference_as_percent_of_the_mean_size": 6.0, "mean_absolute_difference_in_changes_between_members_as_percent_of_their_mean_size": 183.3}}}, {"quantity": "the top's height over the separated reactants, with the site neutral, any molecule in the gas and any carrier at the band edge of Si₀.₂₅Ge₀.₇₅, in eV", "methods_and_checks": ["Plane-wave PAW DFT, with waves that fade out about a cutoff of 510 eV and end at 561, the one k-point (¼, ¼, ¼) and 0.01 eV of Gaussian smearing. A learned potential proposed each route, and r²SCAN and HSE06 each relaxed its ends and its elastic band, unless a member's note says otherwise. The other hybrids are single points on HSE06's path, and the other functionals on r²SCAN's. Each member has its own lowest route, so the partner atoms can differ, as well as what the series changes. A route has a start and an end. Each is this route's own local minimum, with the reactants or the products side by side, and their lowest form can lie well under it. Against 10 measured activation energies of H₂'s reaction with dangling bonds and of the H's loss, with zero-point terms, HSE06 was 0.35 eV off on average (16% of their size). That missed our marks, but beat predicting no change between like cases. The others' mean misses were: HISS 0.36 eV (17%), r²SCAN 0.39 eV (18%). At the Si and Ge of a channel, its barriers counted from H₂ in the gas were on average 0.33 eV too low (21%), and its energies to free an H atom 0.48 eV too high (18%). Some of the measured barriers count from H₂ dissolved in the oxide, which could move that first error by 0.1 eV (6%) either way. Those are all in Si, SiGe, SiC or SiO₂, and no other material's, passivant's or step's energy was checked. On SiO₂ on relaxed Si₀.₂₅Ge₀.₇₅(001): The alloy's order has two planes of pure Ge and two of half Ge in turn, which a trend with depth will follow."], "members": [{"member": "a dangling bond on Ge, backed by two Ge and one Si, at H112, 0.5 Å into the Si₀.₂₅Ge₀.₇₅ from interface 2, relaxed Si₀.₂₅Ge₀.₇₅(001) under SiO₂", "HSE06": 2.69, "HISS": 3.05, "r²SCAN": 2.67, "RPBE": 2.25}, {"member": "a dangling bond on Ge, backed by two Si and one Ge, at H106, 0.9 Å into the Si₀.₂₅Ge₀.₇₅ from interface 1, relaxed Si₀.₂₅Ge₀.₇₅(001) under SiO₂", "HSE06": 2.11, "HISS": 2.38, "r²SCAN": 2.08, "RPBE": 1.84}], "agreement": {"margin": 0.05, "all methods": {"on_each_member's_sign": {"agree": 2, "disagree": 0}, "on_each_pair's_order": {"agree": 1, "disagree": 0}}, "HISS against HSE06": {"on_each_member's_sign": {"agree": 2, "disagree": 0}, "on_each_pair's_order": {"agree": 1, "disagree": 0}, "mean_difference": 0.315, "mean_absolute_difference_as_percent_of_the_mean_size": 13.1, "mean_absolute_difference_in_changes_between_members_as_percent_of_their_mean_size": 15.5}, "r²SCAN against HSE06": {"on_each_member's_sign": {"agree": 2, "disagree": 0}, "on_each_pair's_order": {"agree": 1, "disagree": 0}, "mean_difference": -0.025, "mean_absolute_difference_as_percent_of_the_mean_size": 1.0, "mean_absolute_difference_in_changes_between_members_as_percent_of_their_mean_size": 1.7}, "RPBE against HSE06": {"on_each_member's_sign": {"agree": 2, "disagree": 0}, "on_each_pair's_order": {"agree": 1, "disagree": 0}, "mean_difference": -0.355, "mean_absolute_difference_as_percent_of_the_mean_size": 14.8, "mean_absolute_difference_in_changes_between_members_as_percent_of_their_mean_size": 29.3}}}]}